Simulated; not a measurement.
{"formula": "RbKCoBr4", "space_group": "P2_1/m", "property": "orbital make-up of the electronic states", "method": {"name": "r²SCAN+U+rVV10 (U = 2.3 eV on Co), with Löwdin's projections of the states", "program": "our DFT code", "known_error": "In our tests on eleven compounds of Cr to Ni, VASP's U, which acts on other orbitals than our DFT code's, gave the d states 1 to 9 points more of the valence edge, in one made the lowest empty state another band's, and moved the d states' centre up by up to 0.4 eV and the anion's p down by up to 0.6 in the five where those were compared, while another choice of orbitals often changes a share by 10 to 60% of itself."}, "notes": ["Our DFT code projects the states on free atoms' orbitals, made orthogonal by Löwdin's method, and our own script averages over energy, so counts and shares are approximate.", "A shell's centre is the mean energy of the middle 80% of its filled states, over all its element's atoms, and its marks are the means around their 10% and 90% points. Its count includes its share of the bonds, so a formally empty shell has one too.", "Energies are from the valence-band top, and states are counted down to −12 eV, or −17 for Rb 4p, K 3p and Br 4p. A shell may have gaps between its marks, so its centre is a mean and needn't be a level. Weight in a distant band can pull a mark far out, and the centre too.", "The U lowers the filled states of the shell that it acts on and raises the empty ones, so these figures depend on its size.", "The shares of the highest filled and the lowest empty state are means over any states that are degenerate with them. Those within 0.3 eV can differ, since a flatter band nearby can outweigh that state.", "The rest of the states lies in shells that aren't named, such as most elements' outer s, or in no orbital, as between the atoms. Most metals' empty p shells aren't projected on, so their neighbours' counts and shares take in part of that weight.", "These states are calculated without spin–orbit coupling, which would split Br 4p and Rb 4p.", "The remaining notes are on the crystal's structure and ground state.", "In our tests on five chlorides and bromides, the gap in r²SCAN with a U was up to 1.5 eV too narrow.", "r²SCAN+U+rVV10 can choose the wrong magnetic order, or give one to a crystal that really has none."], "caution": "The crystal's structure or ground state is in some doubt; see the notes after the results.", "values": {"filled_shells": {"Rb 4p": {"electrons_per_atom": 6.0, "centre_eV": -9.31, "lower_mark_eV": -9.3, "upper_mark_eV": -9.3}, "K 3p": {"electrons_per_atom": 6.0, "centre_eV": -12.03, "lower_mark_eV": -12.1, "upper_mark_eV": -12.0}, "Co 3d": {"electrons_per_atom": 7.3, "centre_eV": -2.98, "lower_mark_eV": -4.5, "upper_mark_eV": -0.4}, "Br 4p": {"electrons_per_atom": 5.7, "centre_eV": -1.3, "lower_mark_eV": -2.8, "upper_mark_eV": -0.4}}, "shares_within_0.3_eV_of_the_valence_band_top_percent": {"Br 4p": 74, "Co 3d": 25, "the rest": 1}, "shares_within_0.3_eV_of_the_conduction_band_bottom_percent": {"Co 3d": 84, "Br 4p": 11, "the rest": 5}, "shares_of_the_highest_filled_state_percent": {"Br 4p": 79, "Co 3d": 20, "the rest": 1}, "shares_of_the_lowest_empty_state_percent": {"Co 3d": 84, "Br 4p": 9, "the rest": 7}}, "structure": {"cell": {"a": 7.106, "b": 7.361, "c": 9.428, "beta": 109.46}, "sites": [["Rb", "2e", 0.2154, 0.25, 0.4228], ["K", "2e", 0.288, 0.25, 0.9548], ["Co", "2e", 0.7078, 0.25, 0.797], ["Br", "2e", 0.891, 0.25, 0.0634], ["Br", "2e", 0.9127, 0.25, 0.6387], ["Br", "4f", 0.5161, 0.4943, 0.2601]], "relaxed_in": "r²SCAN+U+rVV10 (U = 2.3 eV on Co)", "starting_structure": "a calculated one from the Alexandria database"}, "ground_state": {"method": "r²SCAN+U+rVV10", "program": "our DFT code", "energy_above_hull_meV_per_atom": 0, "magnetic_order": "antiferromagnetic"}, "notes_on_the_results": {"notes": ["The highest energy at which Rb 4p holds most of the states is −9.28 eV, and the next band begins 4.75 eV above that. The highest energy at which K 3p holds most of the states is −11.93 eV, and the next band begins 2.55 eV above that.", "The remaining notes are on the crystal's structure and ground state.", "The electrons with a U may settle in several states, and this is the lowest that a search found in this cell."]}, "run_times": {"this_property": ["Our DFT code, r²SCAN+U+rVV10 single point with density of states (28 atoms, 3×3×3 k-mesh, 252-point k-mesh for the density of states, spin-polarised): 5.0 min on 16 vCPUs (Intel Xeon)."]}}